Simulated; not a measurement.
{"formula": "Cr4Rh4Pt5", "space_group": "I4/m", "property": "electric field gradients and quadrupole couplings", "method": {"name": "r²SCAN", "program": "dft", "known_error": "These runs use the DFT code's usual PAW data, as the ground state did."}, "notes": ["The gradients are for atoms at rest. Vzz is the tensor's principal value of largest size. A coupling is the size of eQVzz/h, for the isotope's tabulated quadrupole moment Q (Stone, IAEA, INDC(NDS)-0833, 2021). A site's number counts its element's sites in the structure's order.", "Spin–orbit coupling is left out, which can move the gradients at and beside Pt. In our tests it moved some heavy elements' by next to nothing, and Bi's in Bi₂Se₃ by over half.", "The gradients are those of the magnetic state, whose order, uneven filling of the orbitals or slight distortion can give a site a gradient or an asymmetry that the structure's symmetry forbids. Where it makes a site's atoms differ, the largest is given. An NQR line leaves out the hyperfine field of that order, which would split it.", "The remaining notes are on the crystal's structure and ground state.", "r²SCAN puts the magnetic metals Cr, Fe and Co too low in energy beside many of their compounds, so one that has been made can seem unstable, most of all where that element is among its competing phases.", "r²SCAN can give a metal moments that are too large, or that the real one lacks, and can choose the wrong order."], "caution": "Some of these results are doubtful; see the notes after them.", "structure": {"cell": {"a": 9.794, "c": 3.851}, "sites": [["Cr", "8h", 0.1521, 0.2323, 0], ["Rh", "8h", 0.0775, 0.6165, 0], ["Pt", "2a", 0, 0, 0], ["Pt", "8h", 0.3045, 0.4537, 0]], "relaxed_in": "r²SCAN", "starting_structure": "a calculated one from the Alexandria database"}, "values": {"sites": {"Cr": {"Vzz_1e21_V_per_m2": 0.61, "asymmetry": 0.83, "isotope": "53Cr", "quadrupole_coupling_size_MHz": 2.2, "highest_NQR_line_MHz": 1.22}, "Rh": {"Vzz_1e21_V_per_m2": 1.92, "asymmetry": 0.16}, "Pt1": {"Vzz_1e21_V_per_m2": -5.98, "asymmetry": 0.0, "Vzz_axis": "along c"}, "Pt2": {"Vzz_1e21_V_per_m2": -5.51, "asymmetry": 0.74, "Vzz_axis": "at right angles to c"}}}, "ground_state": {"method": "r²SCAN", "program": "dft", "energy_above_hull_meV_per_atom": 54, "magnetic_order": "antiferromagnetic"}, "notes_on_the_results": {"notes": ["By Löwdin's projections in the DFT code, Pt1's d orbitals hold 8.95 electrons, and dxy + dx²−y² − (dxz + dyz)/2 − dz² is +0.03, with z along the axis of Vzz; Pt2's d orbitals hold 8.91 electrons, and dxy + dx²−y² − (dxz + dyz)/2 − dz² is +0.04, with z along the axis of Vzz. These counts move charge from anions to cations, so they compare only between sites with like neighbours, and to about 0.03 electron. A positive imbalance makes Vzz more positive, but uneven p orbitals, which aren't counted, often outweigh it.", "The gradient at Pt1 and Pt2 is what is left of large parts that cancel.", "At Cr and Rh, a coarser mesh of k-points may change the gradient by up to a quarter, or by 0.04 × 10²¹ V/m² where it is small.", "We haven't compared a gradient at Pt1 and Pt2 with measurement, so the known error doesn't cover it.", "Where the asymmetry is near 1, Vzz's sign and axis say little."]}, "run_times": {"this_property": ["r²SCAN single point with electric field gradients (26 atoms, 288 k-points, spin-polarised): 2.8 min on 16 vCPUs (Intel Xeon).", "r²SCAN single point with electric field gradients on a coarser k-mesh as a check (26 atoms, 144 k-points, spin-polarised): 47 s on 16 vCPUs (Intel Xeon).", "r²SCAN single point (26 atoms, 252 k-points, spin-polarised): 93 s on 16 vCPUs (Intel Xeon).", "Together these used 82 vCPU-minutes."]}}